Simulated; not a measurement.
{"formula": "Cs2PbNiBr6", "space_group": "Fm-3m", "property": "relaxed structure and formation energy", "method": {"name": "r²SCAN+U+rVV10 (U = 2.4 eV on Ni)", "program": "dft", "known_error": "On oxides and halides with a U in our tests, it missed measured formation enthalpies by 0.03 eV per atom and volumes by 2% on average. Its competing phases and elements may have used any of our builds. Put on one zero, their energies agreed within 0.13 meV per atom in nine of ten, but about one magnetic run in fifty ended in another state."}, "notes": ["A learned potential took the relaxation's first steps, and DFT finished it. No distortion of lower symmetry was looked for, except any that an order of spins or orbitals brings, so the crystal may be unstable against one.", "The values with spin–orbit coupling rest on a further run, with no atom moved and the spins started along c. All the others leave it out. In our tests on four compounds of Pb, formation energies lay 0.12 eV per atom below measured enthalpies on average without the coupling, and 0.03 below with it.", "The hull is built from a list of measured and predicted phases of these elements, in the same method. Most of those were relaxed by a learned potential and then loosely by DFT, which in a few left the potential's cell as it was.", "The energies of the metals with a U, and of O₂, F₂ and Cl₂, each have a shift that is fitted to measured formation enthalpies.", "The formation energy is relative to bcc Cs, fcc Pb, Ni's fitted energy and solid Br₂.", "Our list of phases has no other structure of this formula, so none was compared.", "Its gap is called direct or indirect in the zone of the magnetic cell, which is twice as large as the crystal's primitive cell and folds its bands.", "In our tests on five chlorides and bromides, the gap in r²SCAN with a U was up to 1.5 eV too narrow.", "With spin–orbit coupling a gap in r²SCAN+U+rVV10 is usually too narrow, so it needn't be nearer the real one than the gap without.", "r²SCAN+U+rVV10 can choose the wrong magnetic order, or give one to a crystal that really has none."], "values": {"formation_energy_eV_per_atom": -1.346, "energy_above_hull_meV_per_atom": 34, "band_gap_eV": 2.08, "gap_is_direct": false, "least_direct_gap_eV": 2.16, "density_g_per_cm3": 5.02, "volume_Å3_per_atom": 33.48, "magnetic_order": "antiferromagnetic", "kind_of_order_is_decided_in_this_method": true, "net_moment_μB_per_formula_unit": 0.0, "formation_energy_with_spin_orbit_eV_per_atom": -1.317, "band_gap_with_spin_orbit_eV": 1.92, "dimensions_of_bonding": 3, "is_polar": false, "nearest_neighbours_Å": {"Ni–Br": 2.56, "Pb–Br": 2.95, "Cs–Br": 3.9}, "neighbours": {"Cs": "12 Br at 3.90 Å [CsBr₁₂ cuboctahedron]", "Pb": "6 Br at 2.95 Å [PbBr₆ octahedron]", "Ni": "6 Br at 2.56 Å [NiBr₆ octahedron]", "Br": "1 Ni at 2.56 Å, 1 Pb at 2.95 Å (Ni–Br–Pb 180°) and 4 Cs at 3.90 Å"}, "lowest_mixture_of_other_formulas": [{"formula": "CsNiBr3", "space_group": "P6_3/mmc", "share_of_atoms": 0.5, "formation_energy_eV_per_atom": -1.27, "structure_is_from": "the Materials Project"}, {"formula": "CsPbBr3", "space_group": "Pnma", "share_of_atoms": 0.5, "formation_energy_eV_per_atom": -1.491, "structure_is_from": "the Materials Project"}], "energy_above_that_mixture_meV_per_atom": 34}, "structure": {"cell": {"a": 11.022}, "sites": [["Cs", "8c", 0.25, 0.25, 0.25], ["Pb", "4a", 0, 0, 0], ["Ni", "4b", 0.5, 0.5, 0.5], ["Br", "24e", 0.2674, 0, 0]], "relaxed_in": "r²SCAN+U+rVV10 (U = 2.4 eV on Ni)", "before_relaxation": {"source": "a calculated one from the Alexandria database", "space_group": "Fm-3m", "cell": {"a": 11.179}, "sites": [["Cs", "8c", 0.25, 0.25, 0.25], ["Pb", "4a", 0, 0, 0], ["Ni", "4b", 0.5, 0.5, 0.5], ["Br", "24e", 0.2689, 0, 0]]}}, "notes_on_the_results": {"notes": ["Through its 6 Br, Pb shares corners with 6 Ni. Through its 6 Br, Ni shares corners with 6 Pb. That count leaves out Cs.", "Occupations of the d shells' natural orbitals, out of 1 for each spin, with U = 2.4 eV on Ni: Ni, majority 1.00 × 3, 0.99 × 2 and minority 1.00 × 3, 0.20 × 2."]}, "run_times": {"relaxation_and_ground_state": ["The learned potential PET-OMat, first guess at the structure, which DFT may not use (10 atoms): 10 s on 4 vCPUs (AMD EPYC).", "r²SCAN+U+rVV10 single point, 7 runs: from 7 s (10 atoms, 16 k-points, light settings) to 23 s (20 atoms, 16 k-points, spin-polarised, light settings) on 4 vCPUs (Intel Xeon), summing to 98 s.", "r²SCAN+U+rVV10 single point (20 atoms, 64 k-points, spin-polarised): 20 s on 16 vCPUs (Intel Xeon).", "r²SCAN+U+rVV10 relaxation (10 atoms, 3×3×3 k-mesh, spin-polarised, 4 steps): 23 s on 4 vCPUs (Intel Xeon).", "r²SCAN+U+rVV10 single point (20 atoms, 64 k-points, spin-polarised): 1.9 min on 16 vCPUs (Intel Xeon).", "r²SCAN+U+rVV10 single point with band energies, 4 runs (20 atoms, spin-polarised): from 16 s (16 k-points, bands at 10 k-points) to 39 s (64 k-points, bands at 11 k-points) on 16 vCPUs, summing to 1.7 min.", "r²SCAN+U+rVV10+SOC single point with band energies, 2 runs (20 atoms, 16 k-points): 21 s (bands at 10 k-points) and 59 s (with a search for the band edges over many further k-points) on 16 vCPUs.", "Together these used 93 vCPU-minutes."]}}